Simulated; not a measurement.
{"reaction": "Sb(OiPr)3 + NH3 → Sb(NH2)(OiPr)2 + iPrOH", "what": "Exchange of OiPr in triisopropoxoantimony with NH3, in the gas", "ligands": {"OiPr": "isopropoxo", "NH2": "amido"}, "about": "Each species is calculated as one uncharged molecule in vacuum, in its lowest form found, whatever its form in a real solid, liquid or vapour. Molecules are chosen to fill series, and some have never been made.", "series": ["Exchange of OiPr in M(OiPr)3 with NH3, in the gas", "Exchange of X in SbX3 with NH3, in the gas"], "method": {"program": "The DFT code, in Gaussian basis sets, with all electrons and scalar relativity (X2C).", "structures": "Shapes, conformers and spins were searched with the learned potential OrbMol-v2. The lowest few of each spin were then relaxed in PBE0-D3(BJ), which also gave the harmonic vibrations. That used x2c-TZVPPall on C and H, and the energies' basis on other atoms.", "energies": "Single points on those structures, each with a search for lower electronic states, in x2c-TZVPPall (quadruple zeta from K on) with added diffuse functions, and with no counterpoise correction. Open shells are unrestricted, and so is a singlet where that lowers it. Each species has the spin that is lowest in ωB97M-V, which is the main method. ωB97M(2) is a double hybrid.", "CCSD(T)": "On restricted Hartree–Fock orbitals, in x2c-TZVPPall, plus MP2's change on going to x2c-QZVPPall with added diffuse functions. Hf to Hg instead have cc-pwCVTZ-PP and cc-pwCVQZ-PP, with core potentials. The valence is correlated, with any shells just under it, and the rest is frozen. It isn't extrapolated to a complete basis.", "thermal_terms": "An ideal gas at 1 bar, of rigid rotors with PBE0-D3(BJ)'s unscaled harmonic vibrations. The entropy of modes under about 100 cm⁻¹ is damped by Grimme's formula. Only one conformer counts, so entropies and free energies of floppy molecules are rough. All the methods share these terms, and the spin–orbit shift.", "charges_and_bond_orders": "Intrinsic charges and spin populations come from the DFT code's own form of intrinsic atomic orbitals, and bond orders are Wiberg–Mayer indices in similar orbitals.", "spin_orbit_coupling": "Its shift is that of self-consistent two-component PBE0, in a triple-zeta basis with spin–orbit core potentials on heavy atoms. A light degenerate radical has its first-order lowering instead, and a free F, Cl or Br atom has its hydride's shift plus that lowering (an atom's from the DFT code's built-in PBE atom)."}, "check_against_measurements": "This reaction counts as unchecked, as the check had too few cases like it. On 30 measured exchange enthalpies (nearly all the mean, per ligand, of replacing all of a centre's halides, methyls or hydrides with HF or water), ωB97M-V is off by a mean of 5 kJ/mol (11%), and passes the marks that were set beforehand.", "check_of_the_search": "Of 139 random reactions that were searched again, with 2.5 times the effort and other random starts, 0 of 263 species and 2 of 32 saddles came out over 4 kJ/mol lower. The largest fall in a barrier was 41 kJ/mol (13%). The reaction enthalpies moved by a mean of 0.1 kJ/mol (0.04%). That leaves out 1 whose repeat hadn't ended.", "products_less_reactants": {"enthalpy_at_298_K_kJ_per_mol": {"ωB97M-V": 35.9, "PBE0-D3(BJ)": 32.4, "r²SCAN-D4": 36.1, "ωB97M(2)": 38.0, "CCSD(T)": 37.4}, "agreement": "The 5 values agree on its sign. They span 6 kJ/mol, or 15% of ωB97M-V's.", "its_parts_kJ_per_mol": {"ωB97M-V electronic energy": 37.0, "spin–orbit shift": -0.2, "PBE0-D3(BJ) zero-point energy": 2.6, "heating to 298 K": -3.5}, "PBE0-D3(BJ)_entropy_at_298_K_J_per_mol_K": 39, "ωB97M-V_Gibbs_energy_at_1_bar_kJ_per_mol": {"298 K": 24, "500 K": 14, "700 K": 2}, "D3(BJ)_dispersion's_part_of_PBE0's_value_kJ_per_mol": 9.9}, "barrier": {"path": "One step, in the reactant's spin, in which one molecule of the co-reactant binds to the centre, and passes a hydrogen to the leaving ligand's donor atom. No other mechanism was searched, and one may be faster. Any complex of the two reactants isn't calculated here. Where a Lewis acid meets a base such as NH3 or H2O, the barrier from their complex can be higher by 100 kJ/mol or more.", "search": "It's the lowest found in 48 tries with the learned potential OrbMol-v2, refined in PBE0-D3(BJ). Only the potential's own saddle, which lies close by, was followed downhill to both sides.", "check_against_measurements": "This kind of step is unchecked, as the check had no such case. A check on 9 measured activation energies (of β-hydride elimination from alkyls of B, Al and Ga, and of the decay of SiH4, Si2H6 and GeH4) missed its marks, as only 5 gave a saddle in PBE0. With ωB97M-V added for such saddles, 9 of the same cases give one, and ωB97M-V is off by a mean of 10 kJ/mol (6.3%), and most on Si2H6, whose saddle lies under its products. Its changes between like molecules are 83% off, and too few are clear for a verdict.", "from_the_separate_reactants_to_the_saddle_without_tunnelling": {"enthalpy_at_298_K_kJ_per_mol": {"ωB97M-V": 59.3, "PBE0-D3(BJ)": 45.5, "r²SCAN-D4": 44.2, "ωB97M(2)": 61.9, "CCSD(T)": 60.8}, "agreement": "The 5 values agree on its sign. They span 18 kJ/mol, or 30% of ωB97M-V's.", "its_parts_kJ_per_mol": {"ωB97M-V electronic energy": 66.1, "spin–orbit shift": 0.1, "PBE0-D3(BJ) zero-point energy": -2.3, "heating to 298 K": -4.7}, "PBE0-D3(BJ)_entropy_at_298_K_J_per_mol_K": -156, "ωB97M-V_Gibbs_energy_at_1_bar_kJ_per_mol": {"298 K": 106, "500 K": 138, "700 K": 170}, "D3(BJ)_dispersion's_part_of_PBE0's_value_kJ_per_mol": -8.0}, "saddle_in_PBE0-D3(BJ)": {"imaginary_wavenumber_cm⁻¹": 707, "breaking": [{"bond": "N–H", "length_Å": 1.176, "order": 0.54}, {"bond": "Sb–O", "length_Å": 2.35, "order": 0.3}], "forming": [{"bond": "O–H", "length_Å": 1.321, "order": 0.32}, {"bond": "Sb–N", "length_Å": 2.159, "order": 0.61}], "moving_hydrogen's_intrinsic_charge_e": 0.34, "centre's_intrinsic_charge_e": 1.4, "atoms_Å": "Sb 0.000 0.000 0.000; C 1.288 -3.881 1.012; C 1.229 -2.385 1.235; C 2.572 -1.824 1.663; O 0.799 -1.791 0.021; H 0.311 -4.260 0.710; H 2.006 -4.112 0.222; H 1.595 -4.399 1.923; H 0.495 -2.184 2.028; H 3.324 -2.025 0.897; H 2.520 -0.742 1.809; H 2.902 -2.274 2.602; C 1.740 0.670 -3.581; C 2.062 0.023 -2.246; C 3.552 0.026 -1.966; O 1.399 0.720 -1.215; H 0.666 0.652 -3.776; H 2.062 1.714 -3.576; H 2.246 0.155 -4.401; H 1.730 -1.025 -2.269; H 3.756 -0.451 -1.007; H 4.101 -0.509 -2.745; H 3.921 1.053 -1.923; C -3.784 -2.637 0.874; C -2.422 -2.101 1.281; C -2.423 -1.643 2.730; O -2.059 -1.041 0.445; H -4.084 -3.478 1.503; H -4.536 -1.850 0.964; H -3.768 -2.976 -0.164; H -1.693 -2.922 1.181; H -3.150 -0.838 2.864; H -1.441 -1.258 3.017; H -2.678 -2.461 3.406; N -1.132 -0.717 -1.693; H -1.864 -1.108 -0.859; H -1.478 -0.035 -2.354; H -0.609 -1.438 -2.176"}}, "rates": {"method": "Transition-state theory for this one path, with no tunnelling or recrossing, for a free precursor molecule in 100 Pa of the co-reactant. It's capped where the step or its reverse would outrun the collisions of hard spheres 5 Å across. Where the two bind by over about 90 kJ/mol, most of the precursor can be held as their complex, and reacts more slowly than this. It's the forward rate alone, in the high-pressure limit, so a small molecule at a reactor's pressure can be far slower, and a surface far faster. The rates aren't checked against measurements, and an error of 10 kJ/mol changes one 8-fold at 300 °C. The methods share their entropies, whose error can be tenfold too, and isn't in the spread.", "200 °C": {"log10_of_the_rate_per_s": {"ωB97M-V": -4.8, "PBE0-D3(BJ)": -3.3, "r²SCAN-D4": -3.1, "ωB97M(2)": -5.1, "CCSD(T)": -5.0}, "spread_across_methods_in_powers_of_ten": 2.0, "in_ωB97M-V": {"set_by": "the saddle", "ΔH_kJ_per_mol": 60, "log10_of_the_prefactor_of_exp(−ΔH/RT)_per_s": 1.8}}, "300 °C": {"log10_of_the_rate_per_s": {"ωB97M-V": -3.6, "PBE0-D3(BJ)": -2.3, "r²SCAN-D4": -2.2, "ωB97M(2)": -3.8, "CCSD(T)": -3.7}, "spread_across_methods_in_powers_of_ten": 1.6, "in_ωB97M-V": {"set_by": "the saddle", "ΔH_kJ_per_mol": 60, "log10_of_the_prefactor_of_exp(−ΔH/RT)_per_s": 1.9}}, "400 °C": {"log10_of_the_rate_per_s": {"ωB97M-V": -2.7, "PBE0-D3(BJ)": -1.7, "r²SCAN-D4": -1.6, "ωB97M(2)": -2.9, "CCSD(T)": -2.8}, "spread_across_methods_in_powers_of_ten": 1.4, "in_ωB97M-V": {"set_by": "the saddle", "ΔH_kJ_per_mol": 61, "log10_of_the_prefactor_of_exp(−ΔH/RT)_per_s": 2.0}}}, "species": [{"species": "Sb(OiPr)3", "name": "triisopropoxoantimony", "formula": "C9H21O3Sb", "spin": "singlet", "starts_relaxed": {"by the learned potential": 52, "by DFT, until clearly higher": 2}, "in_PBE0-D3(BJ)": {"bonds_to_the_centre": [{"ligand": "OiPr", "count": 1, "distances_Å": {"Sb–O": 1.959}, "bond_order": 0.72, "relaxed_force_constant_N_per_m": 301, "ligand's_intrinsic_charge_e": -0.49}, {"ligand": "OiPr", "count": 2, "distances_Å": {"Sb–O": 1.939}, "bond_order": 0.77, "relaxed_force_constant_N_per_m": 319, "ligand's_intrinsic_charge_e": -0.47}], "angles_degrees": {"O–Sb–O": [93, 96, 101]}, "centre's_charge_e": {"intrinsic": 1.44, "Bader": 1.91}, "dipole_moment_D": 1.36, "highest_filled_level_eV": -7.31, "orbital_gap_eV": 6.68, "zero_point_energy_kJ_per_mol": 772.2, "entropy_at_298_K_J_per_mol_K": 579, "strongest_harmonic_infrared_bands_[cm⁻¹,km/mol]": [[620, 134], [994, 290], [1146, 145], [1160, 121], [3131, 190]], "atoms_Å": "Sb 0.000 0.000 0.000; C 1.611 -3.629 1.200; C 1.011 -2.289 1.572; C 1.572 -1.752 2.874; O 1.286 -1.387 0.510; H 1.186 -3.991 0.263; H 2.691 -3.531 1.072; H 1.418 -4.371 1.978; H -0.076 -2.417 1.679; H 2.651 -1.609 2.785; H 1.121 -0.790 3.127; H 1.380 -2.443 3.697; C 1.690 -0.516 -3.798; C 1.884 -0.523 -2.297; C 3.231 0.037 -1.888; O 0.842 0.266 -1.726; H 0.720 -0.935 -4.065; H 1.740 0.506 -4.180; H 2.468 -1.107 -4.287; H 1.812 -1.551 -1.927; H 3.347 -0.006 -0.804; H 4.042 -0.539 -2.339; H 3.321 1.076 -2.212; C -1.958 -1.892 -2.718; C -1.307 -2.281 -1.406; C -1.933 -3.521 -0.802; O -1.449 -1.211 -0.478; H -1.852 -2.689 -3.457; H -3.023 -1.702 -2.563; H -1.502 -0.985 -3.115; H -0.242 -2.480 -1.582; H -2.991 -3.343 -0.597; H -1.442 -3.785 0.135; H -1.850 -4.368 -1.486"}}, {"species": "NH3", "name": "ammonia", "formula": "H3N", "smiles": "N", "spin": "singlet"}, {"species": "Sb(NH2)(OiPr)2", "name": "amidodiisopropoxoantimony", "formula": "C6H16NO2Sb", "spin": "singlet", "starts_relaxed": {"by the learned potential": 44, "by DFT, until clearly higher": 3}, "in_PBE0-D3(BJ)": {"bonds_to_the_centre": [{"ligand": "NH2", "count": 1, "distances_Å": {"Sb–N": 2.01}, "bond_order": 0.9, "relaxed_force_constant_N_per_m": 261, "ligand's_intrinsic_charge_e": -0.37}, {"ligand": "OiPr", "count": 1, "distances_Å": {"Sb–O": 1.963}, "bond_order": 0.72, "relaxed_force_constant_N_per_m": 303, "ligand's_intrinsic_charge_e": -0.49}, {"ligand": "OiPr", "count": 1, "distances_Å": {"Sb–O": 1.949}, "bond_order": 0.75, "relaxed_force_constant_N_per_m": 311, "ligand's_intrinsic_charge_e": -0.49}], "angles_degrees": {"N–Sb–O": [89, 99], "O–Sb–O": [96]}, "centre's_charge_e": {"intrinsic": 1.34, "Bader": 1.8}, "dipole_moment_D": 1.41, "highest_filled_level_eV": -7.08, "orbital_gap_eV": 6.42, "zero_point_energy_kJ_per_mol": 581.5, "entropy_at_298_K_J_per_mol_K": 506, "strongest_harmonic_infrared_bands_[cm⁻¹,km/mol]": [[499, 122], [627, 119], [992, 129], [1158, 118], [3129, 115]], "atoms_Å": "Sb 0.000 0.000 0.000; N -1.953 -0.072 0.468; H -2.507 -0.435 -0.298; H -2.173 -0.583 1.312; C 1.374 -1.725 -2.932; C 0.471 -0.509 -2.867; C -0.323 -0.318 -4.142; O -0.457 -0.638 -1.799; H 1.942 -1.841 -2.006; H 0.776 -2.627 -3.079; H 2.086 -1.641 -3.755; H 1.090 0.386 -2.711; H -0.958 0.566 -4.067; H -0.962 -1.186 -4.318; H 0.342 -0.196 -4.999; C -1.659 3.453 -0.208; C -0.906 2.568 -1.179; C -0.276 3.358 -2.308; O 0.132 1.883 -0.486; H -0.976 4.170 0.251; H -2.449 4.007 -0.722; H -2.114 2.848 0.576; H -1.606 1.841 -1.611; H 0.254 2.697 -2.995; H 0.439 4.079 -1.907; H -1.037 3.901 -2.872"}}, {"species": "iPrOH", "name": "isopropanol", "formula": "C3H8O", "smiles": "CC(C)O", "spin": "singlet"}], "run_times": ["search over shapes, conformers and spins, with the learned potential OrbMol-v2, 4 runs (4 to 34 atoms): 11 to 417 s each on 4 vCPUs (AMD EPYC).", "PBE0-D3(BJ) relaxations and vibrations, in the DFT code, 2 runs (26 to 34 atoms): 386 to 405 s each on 16 vCPUs (AMD EPYC).", "single points in four functionals, with PBE0's charges and bond orders, in the DFT code, 3 runs (26 to 38 atoms): 133 to 274 s each on 16 vCPUs (AMD EPYC).", "PBE0-D3(BJ) relaxations and vibrations, in the DFT code, 2 runs (4 to 12 atoms): 7 to 21 s each on 4 vCPUs (AMD EPYC).", "single points in four functionals, with PBE0's charges and bond orders, in the DFT code, 2 runs (4 to 12 atoms): 15 to 40 s each on 4 vCPUs (AMD EPYC).", "PBE0 single points without and with spin–orbit coupling, in the DFT code, 2 runs (34 to 38 atoms): 36 to 53 s each on 16 vCPUs (AMD EPYC).", "CCSD(T) in a triple-zeta basis, and MP2 in a quadruple-zeta one, in the DFT code, 3 runs (26 to 38 atoms): 31 to 83 s each on one H200.", "PBE0 single points without and with spin–orbit coupling, in the DFT code, 2 runs (4 to 12 atoms): 3 to 5 s each on 4 vCPUs (AMD EPYC).", "CCSD(T) in a triple-zeta basis, and MP2 in a quadruple-zeta one, in the DFT code (4 atoms): 3 s on 4 vCPUs (AMD EPYC).", "PBE0 single points without and with spin–orbit coupling, in the DFT code (26 atoms): 31 s on 8 vCPUs (AMD EPYC).", "CCSD(T) in a triple-zeta basis, and MP2 in a quadruple-zeta one, in the DFT code (12 atoms): 17 s on 8 vCPUs (AMD EPYC).", "search for the saddle point, with the learned potential OrbMol-v2 (38 atoms): 2,344 s on 4 vCPUs (AMD EPYC).", "PBE0-D3(BJ) saddle search and vibrations, in the DFT code (38 atoms): 347 s on 16 vCPUs (AMD EPYC)."]}